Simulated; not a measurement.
{"molecule": "BiCl2", "what": "The cross section and rate for the ionisation of bismuth dichloride by electrons, with its polarisability, in the gas", "formula": "BiCl2", "about": "Each species is calculated as one molecule in vacuum, in its lowest form found. Molecules are chosen to fill series, and some have never been made.", "series": ["The ions of MCl2, in the gas", "The ions of BiX2, in the gas", "The ions of BiClₙ, in the gas"], "method": {"structure": "The lowest form found of the neutral, a doublet, from starts that the learned potential OrbMol-v2 proposed. It was relaxed in ωB97X-D3(BJ), in PySCF.", "cross_section": "The binary-encounter-Bethe (BEB) model of Kim and Rudd (Phys. Rev. A 50, 3954), a formula with no fitted constant, on the binding and kinetic energies of Hartree–Fock orbitals from PySCF 2.15.1. Those are in def2-TZVP. The level with the largest share (92%) of the orbital that ωB97X-D3(BJ)'s ion lacks is moved to ωB97M-V's vertical ionisation energy, as is any that lies above that, and the others keep Hartree–Fock's energies, which are often too deep. The rates depend strongly on those levels, so they're rougher than the peak. It's the total over all the ions that a collision gives, but leaves out excitation followed by autoionisation. Orbitals of like energies are listed together. Atoms beyond Ne have that basis uncontracted, and SBKJC core potentials, after Huo and Kim (Chem. Phys. Lett. 319, 576). Ionisation from those cores is left out.", "on_G₀W₀'s_levels": "The same sum, on ωB97X-D3(BJ)'s orbitals in that basis, with their binding energies from PySCF's G₀W₀ (density-fitted, by analytic continuation), and with no level moved. Each estimates a band of the photoelectron spectrum, without spin–orbit coupling, though beyond about 20 eV a real band often breaks up into satellites. Levels that DFT puts deeper than 40 eV only keep DFT's energies, and are marked so. A level's make-up is Löwdin's, in the free atoms' orbitals. Each spin has levels of its own, which only roughly stand for the ion's multiplets.", "dipole_and_polarisability": "ωB97M-V without its VV10 term, in PySCF, with all electrons in x2c-TZVPPall and diffuse functions. The polarisability is the electronic part alone, from the dipole in small static fields."}, "checks_against_measurements": ["On 13 measured peak cross sections of main-group molecules (etchants, CO2 and halides of Si, Ga, Ge and Sn), BEB on Hartree–Fock's levels is off by a mean of 1.54 Å² (20.6%), and it misses the limits that were set beforehand (20% in values, 50% in their differences, and 85% of those with the right sign). Its mean signed error is -9.8%, and its largest is 3.71 Å². Its differences between related molecules are 38% off, and 10 of the 11 that are clearly not zero have the right sign. On those 13, BEB on G₀W₀'s levels is off by 22.7%, and misses the limits too. On 7 more (alcohols, oxides of nitrogen and C2H2), which are too few to judge, the two are off by 12.5% and 20.6%, or 16.1% and 19.5% with a rough value for SiMe4.", "The rates, and the cross sections away from the peak, aren't checked.", "On 240 measured photoelectron bands up to 20 eV, of 50 small closed-shell molecules with no metal (matched in order), G₀W₀ is off by a mean of 0.24 eV (1.6%) and at most 1.0 eV, which passes the limit of 3% that was set beforehand. On 58 measured first bands of closed shells, many with heavy atoms, G₀W₀ is off by a mean of 0.15 eV (1.3%) and at most 0.5 eV, which passes the limit of 3% that was set beforehand. Radicals' aren't checked.", "On 16 measured polarisabilities (of hydrides, halides, three metallocenes and OsO4), ωB97M-V is off by a mean of 0.31 Å³ (3.6%), which passes the limit of 6% that was set beforehand, as do its trends. It had no case like this one, so this counts as unchecked."], "vertical_ionisation_energy_eV": {"ωB97M-V": 8.47, "PBE0-D3(BJ)": 8.41, "r²SCAN-D4": 8.37, "B2GP-PLYP-D3(BJ)": 8.35, "CCSD(T)": 8.33}, "Hartree–Fock_orbitals_[binding_eV,kinetic_eV,electrons]": [[8.9, 14.2, 1, "moved to the ionisation energy"], [11.5, 20.7, 1], [11.8, 21.4, 1], [12.1, 23.4, 3], [12.6, 21.9, 2], [13.2, 19.3, 3], [13.8, 20.4, 2], [19.7, 12.4, 1], [21.3, 11.9, 1], [28.8, 14.6, 2], [29.5, 13.0, 2]], "BEB_cross_section_Å²": {"10 eV": 0.235, "12 eV": 0.564, "15 eV": 2.21, "20 eV": 5.0, "30 eV": 8.35, "50 eV": 10.7, "70 eV": 10.8, "100 eV": 10.1, "200 eV": 7.58, "500 eV": 4.24, "1000 eV": 2.52}, "its_peak": {"eV": 62, "Å²": 10.9}, "BEB_rate_coefficient_for_Maxwellian_electrons_m³_per_s": {"kT = 2 eV": {"value": 4e-16, "with_the_methods'_highest_and_lowest_ionisation_energies": [4e-16, 4.3e-16]}, "kT = 3 eV": {"value": 3e-15, "with_the_methods'_highest_and_lowest_ionisation_energies": [3e-15, 3.1e-15]}, "kT = 5 eV": {"value": 1.8e-14, "with_the_methods'_highest_and_lowest_ionisation_energies": [1.8e-14, 1.8e-14]}, "kT = 10 eV": {"value": 8.6e-14, "with_the_methods'_highest_and_lowest_ionisation_energies": [8.6e-14, 8.7e-14]}}, "on_G₀W₀'s_levels": {"G₀W₀_levels_[binding_eV,kinetic_eV,electrons,make-up]": [[8.4, 14.6, 1, "76% Bi 6p, 21% Cl 3p"], [11.3, 23.1, 5, "92% Cl 3p"], [11.7, 23.1, 1, "100% Cl 3p"], [11.9, 20.4, 1, "88% Cl 3p"], [12.5, 18.9, 3, "76% Cl 3p"], [13.2, 20.4, 2, "80% Cl 3p"], [18.6, 12.5, 1, "67% Bi 6s"], [19.4, 12.4, 1, "68% Bi 6s"], [24.4, 14.7, 2, "92% Cl 3s"], [25.1, 12.6, 2, "79% Cl 3s"]], "BEB_cross_section_Å²": {"10 eV": 0.242, "12 eV": 0.737, "15 eV": 2.82, "20 eV": 5.84, "30 eV": 9.52, "50 eV": 11.9, "70 eV": 12.0, "100 eV": 11.1, "200 eV": 8.24, "500 eV": 4.58, "1000 eV": 2.71}, "its_peak": {"eV": 60, "Å²": 12.1}, "BEB_rate_coefficient_for_Maxwellian_electrons_m³_per_s": {"kT = 2 eV": 4.9e-16, "kT = 3 eV": 3.6e-15, "kT = 5 eV": 2.1e-14, "kT = 10 eV": 9.9e-14}, "agreement": "Its first level, at 8.43 eV, is 1% above ωB97M-V's vertical ionisation energy without its spin–orbit shift. Its peak is 11% above that on Hartree–Fock's levels, and its rate at kT = 3 eV is 21% above theirs."}, "in_ωB97M-V": {"dipole_moment_D": 3.66, "mean_polarisability_Å³": 11.0}, "atoms_in_ωB97X-D3(BJ)_Å": "Bi 0.000 0.000 0.000; Cl 1.188 -1.961 0.754; Cl -2.191 -0.586 0.826", "run_times": ["ωB97X-D3(BJ) relaxations of a neutral species, with its vibrations, and its single points in four functionals and with spin–orbit coupling, and its ions at that structure, its Hartree–Fock orbitals and its dipole in small fields, in PySCF (3 atoms): 309 s on 4 vCPUs (AMD EPYC).", "ωB97X-D3(BJ) single points of a neutral and its cation, with the neutral's Hartree–Fock orbitals and G0W0 levels, in PySCF (3 atoms): 34 s on 4 vCPUs (AMD EPYC)."]}